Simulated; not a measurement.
{"formula": "Al", "space_group": "P6_3/mmc", "property": "surface energy and work function", "of": {"face": "(1 0 -1 1)", "termination": "Al, with Al at 0.36 Å beneath it as cut"}, "method": {"name": "r²SCAN on a slab", "program": "dft", "known_error": "In our r²SCAN tests, work functions were 0.2 eV too low on average and up to 0.7 (37 faces of 16 crystals), and five elements' mean surface energies within 21% of measurement; compounds' are untested."}, "notes": ["The surface stress is rough: in our test on one face of a metal, it went from 0.8 to 1.9 N/m with the mesh and the thickness.", "The cut breaks 47.2 Al–Al (2.82 to 2.84 Å) bonds per nm², for the two new faces together.", "The slab is bare and stoichiometric. A learned potential (PET-OMat) chose its cut and starting positions, from which r²SCAN relaxed it. A reconstruction may have been missed, and no other thickness was tried."], "caution": "The crystal's structure or ground state is in some doubt; see the notes after the results.", "structure": {"cell": {"a": 2.818, "c": 4.658}, "sites": [["Al", "2c", "1/3", "2/3", 0.25]], "relaxed_in": "r²SCAN", "starting_structure": "a calculated one from the Materials Cloud three-dimensional crystals database, as copied in the data set Massive Atomic Diversity", "slab": {"atoms": 14, "thickness_A": 15.1, "surface_cell": {"a": 2.82, "b": 5.44, "gamma": 75.0}}}, "values": {"surface_energy_J_per_m2": 0.94, "work_function_eV": 4.24, "tensile_surface_stress_averaged_over_directions_N_per_m": 2.1, "outer_atoms_move_out_from_slab_middle_A": {"Al": 0.01}}, "measured": ["Measured on Al (fcc, Fm-3m): mean surface energy 1.169 J/m² (polycrystal, ultrasonic measurement).", "Measured on Al (Fm-3m): mean surface energy 0.98 J/m² (solid-vapor surface).", "Measured on Al (Fm-3m): mean surface energy 0.98 J/m².", "Measured on Al (phase not stated): work function 4.28 eV (polycrystal or average over low-index faces).", "Measured on Al (fcc, Fm-3m): work function 4.08 eV."], "ground_state": {"method": "r²SCAN", "program": "dft", "energy_above_hull_meV_per_atom": 39, "magnetic_order": "none"}, "notes_on_the_results": {"notes": ["The remaining notes are on the crystal's structure and ground state.", "Another structure of this formula, a measured one (COD 9012002) in space group Fm-3m, lies 38 meV per atom below the crystal."]}, "run_times": {"this_property": ["The learned potential PET-OMat, screening and relaxations of candidate slabs, 3 runs (at most 112 atoms): from 18 s (1 face) to 65 s (12 faces) on 16 vCPUs, summing to 1.7 min.", "r²SCAN relaxation in a fixed cell (6 atoms, 169 k-points, cell with vacuum, 3 steps): 8 s on 4 vCPUs (AMD EPYC).", "r²SCAN relaxation in a fixed cell, 2 runs (14 atoms, cell with vacuum, 3 steps): 14 s (104 k-points) and 15 s (91 k-points) on 16 vCPUs (AMD EPYC).", "r²SCAN single point, 4 runs: from 2 s (2 atoms, 5,600 k-points) to 14 s (2 atoms, 6,000 k-points) on 4 vCPUs (AMD EPYC), summing to 31 s.", "r²SCAN single point, 2 runs (14 atoms, cell with vacuum): 6 s (240 k-points) and 10 s (200 k-points) on 16 vCPUs (AMD EPYC).", "Together these used 42 vCPU-minutes.", "These runs were for 3 cuts of its faces together."]}}